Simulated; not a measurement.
{"formula": "Ni2NbBO6", "space_group": "Pnma", "property": "relaxed structure and formation energy", "method": {"name": "r²SCAN+U (U = 2.4 eV on Ni)", "program": "dft", "known_error": "On oxides and halides with a U in our tests, it missed measured formation enthalpies by 0.03 eV per atom and volumes by 1% on average. Its competing phases and elements may have used any of our builds. Put on one zero, their energies agreed within 0.13 meV per atom in nine of ten, but about one magnetic run in fifty ended in another state."}, "notes": ["A learned potential took the relaxation's first steps, and DFT finished it. No distortion of lower symmetry was looked for, except any that an order of spins or orbitals brings, so the crystal may be unstable against one.", "The hull is built from a list of measured and predicted phases of these elements, in the same method. Most of those were relaxed by a learned potential and then loosely by DFT, which in a few left the potential's cell as it was.", "The energies of the metals with a U, and of O₂, F₂ and Cl₂, each have a shift that is fitted to measured formation enthalpies.", "A label such as O1 counts that element's sites, in the structure's order.", "Our list of phases has no other structure of this formula, so none was compared.", "In our tests on oxides of divalent Mn or Ni, the gap in r²SCAN with a U was mostly too narrow, by up to 1.8 eV.", "r²SCAN+U can choose the wrong magnetic order, or give one to a crystal that really has none."], "values": {"formation_energy_eV_per_atom": -2.252, "energy_above_hull_meV_per_atom": 0, "band_gap_eV": 3.34, "gap_is_direct": true, "least_direct_gap_eV": 3.34, "density_g_per_cm3": 5.38, "volume_Å3_per_atom": 9.79, "magnetic_order": "antiferromagnetic", "kind_of_order_is_decided_in_this_method": true, "net_moment_μB_per_formula_unit": 0.0, "dimensions_of_bonding": 3, "is_polar": false, "nearest_neighbours_Å": {"B–O": 1.43, "Nb–O": 1.83, "Ni–O": 2.02}, "neighbours": {"Ni": "6 O at 2.02 to 2.13 Å [NiO₆ octahedron, angles 70 to 100°]", "Nb": "6 O at 1.83 to 2.24 Å [NbO₆ octahedron, uneven bonds, angles 65 to 104°]", "B": "4 O (1 at 1.43, 2 at 1.49 and 1 at 1.54 Å)", "O1 and O4": "1 B at 1.49 to 1.54 Å, 1 Nb at 1.99 to 2.15 Å and 2 Ni at 2.02 to 2.13 Å", "O2": "1 B at 1.43 Å, 2 Ni at 2.13 Å and 1 Nb at 2.24 Å", "O3": "1 Nb at 1.83 Å and 2 Ni at 2.02 and 2.03 Å"}, "shortest_distances_of_other_pairs_Å": {"Ni–Ni": 2.99, "Ni–Nb": 3.26}, "lowest_mixture_of_other_formulas": [{"formula": "Ni3(BO3)2", "space_group": "Pnnm", "share_of_atoms": 0.55, "formation_energy_eV_per_atom": -1.901, "structure_is_from": "the Materials Project"}, {"formula": "NiNb2O6", "space_group": "Pbcn", "share_of_atoms": 0.45, "formation_energy_eV_per_atom": -2.65, "structure_is_from": "the Materials Project"}], "energy_above_that_mixture_meV_per_atom": -14}, "measured": ["Measured at an unlisted temperature: a = 10.057 Å, b = 8.618 Å and c = 4.490 Å (Ansell et al., Acta Crystallographica B, 1982; COD 2105417). The relaxed volume is 0.7% larger. In the measured cell, the relaxed fractional coordinates put every atom within 0.02 Å of its measured place.", "Measured: volume 9.73 Å³/atom (diffraction)."], "structure": {"cell": {"a": 10.091, "b": 8.633, "c": 4.496}, "sites": [["Ni", "8d", 0.1354, 0.0701, 0.0207], ["Nb", "4c", 0.4195, 0.25, 0.0251], ["B", "4c", 0.2261, 0.25, 0.5909], ["O", "4c", 0.0844, 0.25, 0.7168], ["O", "4c", 0.2271, 0.25, 0.2721], ["O", "8d", 0.0393, 0.5836, 0.7587], ["O", "8d", 0.2081, 0.6158, 0.2404]], "relaxed_in": "r²SCAN+U (U = 2.4 eV on Ni)", "before_relaxation": {"source": "a measured one from the Crystallography Open Database", "space_group": "Pnma", "cell": {"a": 10.057, "b": 8.618, "c": 4.49}, "sites": [["Ni", "8d", 0.1355, 0.0702, 0.0186], ["Nb", "4c", 0.4187, 0.25, 0.0276], ["B", "4c", 0.2265, 0.25, 0.5894], ["O", "4c", 0.0843, 0.25, 0.7174], ["O", "4c", 0.2271, 0.25, 0.2698], ["O", "8d", 0.0381, 0.5846, 0.7584], ["O", "8d", 0.2076, 0.6152, 0.2384]]}}, "notes_on_the_results": {"notes": ["Through its 6 O, Ni shares edges with 2 Ni, 1 Nb and 1 B, and corners with 2 Ni (Ni–O–Ni 115°), 4 Nb and 2 B. Through its 6 O, Nb shares edges with 2 Ni and 1 B, and corners with 8 Ni and 2 B. Through its 4 O, B shares edges with 2 Ni and 1 Nb, and corners with 4 Ni and 2 Nb.", "The formation energy is relative to Ni's fitted energy, bcc Nb, α-rhombohedral B and O₂'s fitted energy.", "The relaxed crystal is itself among the listed phases, one from the Materials Project, and the Materials Project or the COD lists a sample in its space group.", "Occupations of the d shells' natural orbitals, out of 1 for each spin, with U = 2.4 eV on Ni: Ni, majority 1.00 × 3, 0.99 × 2 and minority 1.00 × 2, 0.99, 0.14, 0.13.", "The band gap is direct, at a point near k = (0.26, 0.41, 0). Here k is in the reciprocal axes of the conventional cell."]}, "run_times": {"relaxation_and_ground_state": ["The learned potential PET-OMat, first guess at the structure, which DFT may not use (40 atoms): 18 s on 4 vCPUs (Intel Xeon).", "r²SCAN+U single point, 39 runs (spin-polarised): from 10 s (40 atoms, 45 k-points, light settings) to 99 s (40 atoms, 108 k-points) on 16 vCPUs (AMD EPYC), summing to 17 min.", "r²SCAN+U single point (40 atoms, 45 k-points, light settings): 20 s on 4 vCPUs (AMD EPYC).", "r²SCAN+U relaxation (40 atoms, 45 k-points, spin-polarised, 7 steps): 36 s on 16 vCPUs (AMD EPYC).", "r²SCAN+U single point with band energies, 3 runs (40 atoms, 108 k-points, spin-polarised): from 44 s (bands at 18 k-points) to 70 s (bands at 70 k-points) on 16 vCPUs (AMD EPYC), summing to 2.6 min.", "Together these used 5.6 vCPU-hours."]}}